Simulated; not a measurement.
{"formula": "Mn3B", "space_group": "Cmcm", "property": "Bader charges", "method": {"name": "r²SCAN, with Bader's analysis of the density", "program": "our DFT code", "known_error": "In our tests on over 100 crystals, our DFT code's and VASP's mean charges of an element differed by 0.01 e in the median, and by about 0.3 e at most, in perchlorates, where our DFT code's match a calculation with all the electrons."}, "notes": ["Sites are numbered by element in the order of the structure's list, and are given only where an element's atoms differ by 0.05 e or more.", "A Bader charge is not an oxidation state: in a salt it's usually smaller, and in an alloy it also counts how the atoms share the space.", "Our own script averages the atoms' charges, and gives any maximum of the density on a bond between two like atoms of a non-metal or metalloid to those atoms.", "Electrons between the atoms, as in an electride, count as an atom's unless the density has a maximum there.", "The remaining notes are on the crystal's structure and ground state.", "r²SCAN can give a metal moments that are too large, or that the real one lacks, and can choose the wrong order."], "caution": "The crystal's structure or ground state is in some doubt; see the notes after the results.", "structure": {"cell": {"a": 2.998, "b": 8.318, "c": 6.904}, "sites": [["Mn", "4c", 0, 0.0691, 0.25], ["Mn", "8f", 0, 0.3597, 0.0588], ["B", "4c", 0, 0.7635, 0.25]], "relaxed_in": "r²SCAN", "starting_structure": "a calculated one from the Alexandria database"}, "values": {"mean_charges_e": {"Mn": 0.38, "B": -1.13}, "charges_of_unlike_sites_e": {"Mn1": 0.47, "Mn2": 0.33}, "mean_basin_volumes_Å3": {"Mn": 11.0, "B": 10.0}}, "ground_state": {"method": "r²SCAN", "program": "our DFT code", "energy_above_hull_meV_per_atom": 18, "magnetic_order": "antiferromagnetic"}, "notes_on_the_results": {"notes": ["The remaining notes are on the crystal's structure and ground state.", "In its magnetic order, a distortion shifts atoms by up to 0.08 Å, which is averaged out in the structure that is given."]}, "run_times": {"this_property": ["Our DFT code, r²SCAN single point with Bader charges (16 atoms, 528 k-points, spin-polarised): 99 s on 16 vCPUs (AMD EPYC)."]}}